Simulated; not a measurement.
{"formula": "CsNdP4O12", "space_group": "P2_1", "property": "band gap under pressure", "method": {"name": "r²SCAN, from cells of slightly less and more volume with the shape and atoms relaxed, at 0 K", "program": "our DFT code", "known_error": "In our tests of r²SCAN on nine mostly stiff crystals without moments, the gap's dE/d ln V was on average 1.0 eV from the measured one and its dE/dP 7 meV per GPa, though a soft crystal's error per GPa can be many times that; none of those tests used our PAW files with 4f in the core."}, "notes": ["With 4f held in the core, the band edges are those of the other electrons, and the real crystal may have a 4f level between them.", "The remaining notes are on the crystal's structure and ground state.", "A real form can lie above another if it is made at high pressure or temperature. DFT can also misrank two forms, as r²SCAN puts rutile above anatase, and hcp Co above bcc.", "Nd is calculated as trivalent, with its 4f electrons held in the core, so their moment and levels are left out. Its PAW file is pslibrary's, regenerated with an added f projector that was set by agreement with VASP.", "The gap in r²SCAN is usually too narrow, but the 4f levels that are left out, above all Pr's and Tb's, can really lie inside a wide gap, and make the real one narrower still."], "caution": "Some of these results are doubtful; see the notes after them.", "structure": {"cell": {"a": 7.165, "b": 9.234, "c": 8.832, "beta": 99.6}, "sites": [["Cs", "2a", 0.1704, 0.0002, 0.1759], ["Nd", "2a", 0.2989, 0.1646, 0.6973], ["P", "2a", 0.1453, 0.5369, 0.5427], ["P", "2a", 0.1927, 0.5919, 0.2267], ["P", "2a", 0.4164, 0.3915, 0.0699], ["P", "2a", 0.4405, 0.773, 0.6256], ["O", "2a", 0.0091, 0.1369, 0.8164], ["O", "2a", 0.0405, 0.1116, 0.4918], ["O", "2a", 0.1579, 0.4004, 0.632], ["O", "2a", 0.225, 0.4653, 0.1099], ["O", "2a", 0.2247, 0.5054, 0.3867], ["O", "2a", 0.2919, 0.6467, 0.6386], ["O", "2a", 0.3455, 0.702, 0.2335], ["O", "2a", 0.3466, 0.9157, 0.5937], ["O", "2a", 0.36, 0.3194, 0.9204], ["O", "2a", 0.4244, 0.9972, 0.9087], ["O", "2a", 0.4216, 0.2198, 0.4696], ["O", "2a", 0.4532, 0.2671, 0.198]], "relaxed_in": "r²SCAN", "starting_structure": "a calculated one from the Materials Project"}, "values": {"gap_slope_with_pressure_meV_per_GPa": null, "gap_slope_with_log_volume_eV": null, "least_direct_gap_slope_with_log_volume_eV": -2.03, "hydrostatic_bulk_modulus_GPa": 50.3}, "ground_state": {"method": "r²SCAN", "program": "our DFT code", "energy_above_hull_meV_per_atom": 7, "band_gap_eV": 6.09, "magnetic_order_without_4f_moments": "none"}, "notes_on_the_results": {"notes": ["With 2% less and more volume (steps of 0.02 in ln V), and the shape and atoms relaxed, the pressure changes by +1.01 and −1.00 GPa, which is a bulk modulus of 50.3 GPa. Each 1% of volume changes a by 0.30%, b by 0.29% and c by 0.42%, and the angles too.", "The r²SCAN gap changes by +30 meV when squeezed and by −70 meV when stretched. Those make no single slope, as the top of the valence bands moves to another k-point when squeezed. The squeezed side alone gives a dE/d ln V of −1.51 eV and the stretched side −3.49, and neither counts as a result.", "The least direct gap changes by +41 meV when squeezed and by −41 meV when stretched, so its dE/d ln V is −2.03 eV and its dE/dP is 40.4 meV per GPa.", "The remaining notes are on the crystal's structure and ground state.", "The crystal lies 7 meV per atom above another structure of this formula, a measured one (COD 1541197) in space group P2_1/c."]}, "run_times": {"this_property": ["Our DFT code, r²SCAN relaxation in a fixed cell, 7 runs (36 atoms, 72 k-points): from 61 s (4 steps) to 2.0 min (8 steps) on 16 vCPUs, summing to 11 min.", "Our DFT code, r²SCAN single point with band energies, 3 runs (36 atoms, 20 k-points): from 26 s (bands at 45 k-points) to 36 s (bands at 48 k-points) on 16 vCPUs (AMD EPYC), summing to 92 s.", "Together these used 3.3 vCPU-hours."]}}